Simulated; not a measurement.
{"title": "On fluorinated bixbyite In₂O₃(111), with 3.4 F per nm², one In atom takes 2 acac in exchange for the surface's halide", "sort": "ligand exchange", "process": "A model of a step in thermal atomic layer etching. Materials and reagents are varied systematically, so this pair needn't be a known or workable etch.", "surface": "fluorinated bixbyite In₂O₃(111), with 3.4 F per nm². The reacting atom is one of the top In atoms, chosen for its bonds to F. It starts with 3 O and 3 F as neighbours, of which no F is terminal.", "notation": "Each energy is that of its equation's right side less the left, so it's negative where energy is released. What isn't in square brackets is a gas. acac is acetylacetonate.", "series": [{"series": "On fluorides and fluorinated surfaces, a metal atom takes 2 acac in exchange for the surface's halide", "what_changes": "the surface", "here": "fluorinated bixbyite In₂O₃(111), with 3.4 F per nm²"}, {"series": "On fluorinated bixbyite In₂O₃(111), with 3.4 F per nm², one In atom takes 2 of an anionic ligand in exchange for the surface's halide", "what_changes": "the ligand", "here": "acac"}, {"series": "On fluorinated bixbyite In₂O₃(111), with 3.4 F per nm², one In atom takes one acac after another", "what_changes": "their number", "here": 2}], "method": {"slab": "The slab was cut from the bulk crystal, with 3 trilayers, of which the lowest is held. Some of the top layer's O were each exchanged for two F, at places that were sought with the learned potential PET-MAD and ranked in r²SCAN+rVV10. Its back has the same ending, which is held too. For this record DFT relaxed all but the 43 held atoms of the slab's 126 (In₄₈O₆₆F₁₂), in a periodic cell of 14.32 by 14.32 Å at 120° (1.78 nm²) that is 27.5 Å high.", "dft": "Plane-wave PAW DFT in our DFT code, with a cutoff of 570 eV (around which the plane waves fade out), a 2×2 mesh of k-points shifted from Γ by 0.5 and 0.5 of a step, Gaussian smearing of 0.02 eV and a dipole correction. Each gas is one molecule in a box, at the same cutoff. Structures were converged on r²SCAN+rVV10's own forces, to 0.03 eV/Å unless a doubt says otherwise, by our optimiser, in which a learned potential only chooses the next point. Each energy is then a single point with a search for lower electronic states, magnetic ones included. The values in HSE06-D3(BJ), rev-vdW-DF2, RPBE and ωB97M-V are such single points on r²SCAN+rVV10's structures, and not those methods' own minima or saddles. RPBE has no dispersion term, so can put a state that dispersion binds, as it does a large adsorbed molecule, far too high.", "search": "Each changed surface was searched with the potential PET-MAD-S 1.6, learned from r²SCAN without spin, with D3(BJ) added, in 192 to 576 relaxations from random starts, short hot dynamics, ligands placed anew and hops of anions. Only forms in which every ligand is whole and bonded to the reacting atom, and no other metal atom has moved by over 1.6 Å, were counted. Those counts include a deeper search, from new starts and with more moves of anions, for the surface with 2 acac on its In atom and 2 F fewer and the surface without its In atom and 3 F. The vacancy was also searched without the limit on moves, which gained 0.1 eV at most. Molecules' shapes and spins were searched with the learned potential OrbMol-v2. DFT relaxed the lowest one or few of each, and its own lowest is given. A lower form may exist."}, "known_errors": ["This sort missed our check against the temperatures at which chlorosilanes and TiCl₄ begin to etch fluoride powders, which tests only an order. Over 17 cases, the energy of an atom's whole removal from one flat face in r²SCAN+rVV10 put 28 of 38 like pairs (74%) in the measured order, where the mark was 75% and chance gives 50%. Those cases rest on seven slabs, and no other ligand or sort of surface was tested.", "A search with twice the effort and another seed led DFT to a form of one of the changed surfaces over 0.1 eV lower in 11 of 46 repeated cases (by up to 1.33 eV). Those repeats were made without any deeper search. On halides, slabs with 1.5 to 2.1 times the atoms changed 12 cases' energies by 0.076 eV on average (2.1% of their mean size), and by at most 0.22. VASP, on the same structures and where it found the same total moments, changed 26 cases' energies by 0.035 eV on average (1.3% of their mean size), and by at most 0.18. A finer k-mesh changed 24 cases' energies by 0.007 eV on average (0.2% of their mean size), and by at most 0.08.", "With two or more ligands on the atom, one search alone can miss a far lower form. ", "Molecules and crystals passed our check of the changes between like cases, against measured or tabulated enthalpies, which include the vibrations that these energies lack. r²SCAN+rVV10's mean errors, with their shares of the enthalpies' mean size, were 0.17 eV (5%) for 19 sublimations of halides, 0.10 eV (9%) for 13 gaseous dimers and adducts, 0.31 eV (33%) for 9 gas reactions that each exchange two to four F for Cl (half of it from InF₃ alone) and 0.33 eV (35%) for 4 reactions that form gaseous acetylacetonates. In the first two groups its values mostly lie above the enthalpies. On r²SCAN+rVV10's structures the four shares were 4, 8, 50 and 52% in HSE06-D3(BJ); 11, 10, 39 and 46% in rev-vdW-DF2; 43, 42, 41 and 53% in RPBE; 4, 5, 35 and 24% in ωB97M-V.", "Energies are electronic ones, extrapolated to no smearing, with no zero-point, thermal or entropy terms and no spin–orbit coupling. They hold for this slab and coverage, and the slab's size wasn't varied for this case.", "These are differences between minima. No barrier was calculated, nor any decomposition of the ligands, and each gas is the one written molecule, though some would condense or form larger ones."], "values": [{"quantity": "energy to take up the last ligand from its acid", "definition": "[the surface with 1 acac on its In atom and 1 F fewer] + Hacac → [the surface with 2 acac on its In atom and 2 F fewer] + HF", "eV": {"r²SCAN+rVV10": 0.22, "HSE06-D3(BJ)": 0.09, "rev-vdW-DF2": 0.42, "RPBE": 1.58, "ωB97M-V": 0.08}, "agreement": "The 4 methods with dispersion agree on the sign, and span 0.34 eV, or 155% of r²SCAN+rVV10's value. RPBE, without dispersion, has the same sign as r²SCAN+rVV10."}, {"quantity": "energy for the atom to leave with its ligands", "definition": "[the surface with 2 acac on its In atom and 2 F fewer] → [the surface without its In atom and 3 F] + InF(acac)₂", "eV": {"r²SCAN+rVV10": 5.4, "HSE06-D3(BJ)": 5.2, "rev-vdW-DF2": 4.23, "RPBE": 0.87, "ωB97M-V": 5.6}, "agreement": "The 4 methods with dispersion agree on the sign, and span 1.37 eV, or 25% of r²SCAN+rVV10's value. RPBE, without dispersion, has the same sign as r²SCAN+rVV10."}, {"quantity": "energy for the atom to leave as its plain halide", "definition": "[the starting surface] → [the surface without its In atom and 3 F] + InF₃", "eV": {"r²SCAN+rVV10": 6.65, "HSE06-D3(BJ)": 6.17, "rev-vdW-DF2": 5.54, "RPBE": 3.88, "ωB97M-V": 6.68}, "agreement": "The 4 methods with dispersion agree on the sign, and span 1.14 eV, or 17% of r²SCAN+rVV10's value. RPBE, without dispersion, has the same sign as r²SCAN+rVV10."}, {"quantity": "energy of the whole removal from this site", "definition": "[the starting surface] + 2 Hacac → [the surface without its In atom and 3 F] + InF(acac)₂ + 2 HF", "eV": {"r²SCAN+rVV10": 5.3, "HSE06-D3(BJ)": 4.87, "rev-vdW-DF2": 4.49, "RPBE": 3.19, "ωB97M-V": 5.26}, "agreement": "The 4 methods with dispersion agree on the sign, and span 0.81 eV, or 15% of r²SCAN+rVV10's value. RPBE, without dispersion, has the same sign as r²SCAN+rVV10."}, {"quantity": "energy to take up the last ligand from another reagent", "definition": "[the surface with 1 acac on its In atom and 1 F fewer] + Sn(acac)₂ → [the surface with 2 acac on its In atom and 2 F fewer] + SnF(acac)", "eV": {"r²SCAN+rVV10": -0.01, "HSE06-D3(BJ)": -0.14, "rev-vdW-DF2": 0.16, "RPBE": 1.01, "ωB97M-V": -0.07}, "agreement": "The 4 methods with dispersion disagree on the sign, and span 0.30 eV."}, {"quantity": "energy of the whole removal from this site by that reagent", "definition": "[the starting surface] + 2 Sn(acac)₂ → [the surface without its In atom and 3 F] + InF(acac)₂ + 2 SnF(acac)", "eV": {"r²SCAN+rVV10": 4.84, "HSE06-D3(BJ)": 4.41, "rev-vdW-DF2": 3.97, "RPBE": 2.06, "ωB97M-V": 4.96}, "agreement": "The 4 methods with dispersion agree on the sign, and span 0.99 eV, or 20% of r²SCAN+rVV10's value. RPBE, without dispersion, has the same sign as r²SCAN+rVV10."}], "notes": ["In the search for the surface with 1 acac on its In atom and 1 F fewer, the learned potential met a form 0.11 eV below its own lowest, in which a ligand was no longer bonded to the reacting atom, and which DFT didn't calculate. That form was passed over, so the state may be metastable.", "With 1 acac, 1 of the surface's own F has gone to a new site, and that state's energy includes this, on which the methods can differ much.", "In the search for the surface with 2 acac on its In atom and 2 F fewer, the learned potential met a form 0.62 eV below its own lowest, in which a ligand was no longer bonded to the reacting atom, and which DFT didn't calculate. That form was passed over, so the state may be metastable.", "With 2 acac, 2 of the surface's own F have gone to new sites, and that state's energy includes this, on which the methods can differ much."], "states": {"about": "All of these are r²SCAN+rVV10's, unless a key names another method. An atom's number is its place in the cell, and a bonded neighbour is any atom within about 1.3 times the sum of the covalent radii. A slab's gap and edges are those of the whole thin slab at its k-points, surface states and underside included, so they aren't the material's own. Those points omit Γ, so they can overstate even the slab's gap, and serve only to compare states. Where a molecule has no bound empty level, its LUMO is a state of its box. The dipole is the whole cell's, and is positive where its positive end is on top. Numbers differ from state to state. Positions are those of the reacting atom, its ligands and their bonded neighbours, or of the atoms around a vacancy, with the vacuum along +z.", "each": [{"state": "the starting surface", "formula": "In₄₈O₆₆F₁₂", "bonded_neighbours_Å": {"In102": "O85 2.11, O86 2.11, O84 2.11, F122 2.22, F123 2.22, F121 2.22"}, "bonds_that_tie_it_to_the_surface_Å": {"In102": [2.11, 2.11, 2.11, 2.22, 2.22, 2.22]}, "bader_charges_e": {"In102": 2.03}, "gap_eV": {"r²SCAN+rVV10": 1.99, "HSE06-D3(BJ)": 2.96}, "band_edges_from_the_vacuum_eV": {"r²SCAN+rVV10": {"highest_filled": -7.25, "lowest_empty": -5.26}, "HSE06-D3(BJ)": {"highest_filled": -7.94, "lowest_empty": -4.98}}, "dipole_e_Å": 0.04, "positions_Å": "O84 15.99 0.97 12.30; O85 14.33 -1.93 12.30; O86 12.65 0.96 12.30; In102 14.32 0.00 13.16; F121 14.38 1.89 14.32; F122 12.66 -0.89 14.32; F123 15.92 -0.99 14.32"}, {"state": "the surface with 1 acac on its In atom and 1 F fewer", "formula": "In₄₈C₅H₇O₆₈F₁₁", "other_starts_relaxed_by_dft_lie_higher_by_eV": [0.0, 0.0, 0.0], "bonded_neighbours_Å": {"In102": "O85 2.09, O84 2.10, O86 2.11, O126 2.32, F122 2.20, F121 2.22"}, "bonds_that_tie_it_to_the_surface_Å": {"In102": [2.09, 2.1, 2.11, 2.2, 2.22]}, "ligands'_bonds_to_metal_atoms_Å": ["acac: O126–In102 2.32, O126–In109 2.30, O132–In109 2.19"], "rise_from_its_starting_place_Å": 0.03, "bader_charges_e": {"In102": 2.01, "O126": -1.27, "O132": -1.25, "sum over the ligands": -0.68}, "gap_eV": {"r²SCAN+rVV10": 2.02, "HSE06-D3(BJ)": 2.98}, "dipole_e_Å": 0.85}, {"state": "the surface with 2 acac on its In atom and 2 F fewer", "formula": "In₄₈C₁₀H₁₄O₇₀F₁₀", "other_starts_relaxed_by_dft_lie_higher_by_eV": [0.0, 0.21, 0.21, 0.21, 0.29], "bonded_neighbours_Å": {"In102": "O86 2.08, O85 2.09, O84 2.10, O139 2.25, O131 2.59, F121 2.19"}, "bonds_that_tie_it_to_the_surface_Å": {"In102": [2.08, 2.09, 2.1, 2.19]}, "ligands'_bonds_to_metal_atoms_Å": ["acac: O125–In111 2.25, O131–In102 2.59, O131–In111 2.22", "acac: O139–In102 2.25, O139–In110 2.35, O145–In110 2.16"], "rise_from_its_starting_place_Å": 0.07, "bader_charges_e": {"In102": 1.98, "O125": -1.25, "O131": -1.27, "O139": -1.28, "O145": -1.24, "sum over the ligands": -1.38}, "gap_eV": {"r²SCAN+rVV10": 2.05, "HSE06-D3(BJ)": 2.92}, "band_edges_from_the_vacuum_eV": {"r²SCAN+rVV10": {"highest_filled": -6.12, "lowest_empty": -4.07}, "HSE06-D3(BJ)": {"highest_filled": -6.72, "lowest_empty": -3.8}}, "dipole_e_Å": 1.17, "positions_Å": "O84 15.99 0.95 12.33; O85 14.21 -1.85 12.36; O86 12.69 0.95 12.32; In102 14.33 0.05 13.24; In110 15.77 -3.04 13.39; In111 10.88 0.24 13.35; F121 14.35 1.93 14.36; O125 9.33 -0.36 14.86; C126 9.49 -1.20 15.81; C127 8.25 -1.74 16.44; C128 10.75 -1.65 16.26; C129 12.04 -1.39 15.80; C130 13.19 -2.02 16.51; O131 12.35 -0.66 14.76; H132 8.43 -2.13 17.44; H133 7.86 -2.57 15.83; H134 7.48 -0.97 16.46; H135 10.71 -2.33 17.10; H136 13.89 -1.25 16.82; H137 13.72 -2.70 15.82; H138 12.86 -2.59 17.38; O139 15.70 -1.05 14.64; C140 16.20 -0.87 15.85; C141 16.15 0.51 16.39; C142 16.78 -1.87 16.60; C143 16.89 -3.26 16.31; C144 17.55 -4.14 17.32; O145 16.44 -3.82 15.28; H146 16.45 0.55 17.44; H147 15.15 0.93 16.28; H148 16.84 1.15 15.81; H149 17.19 -1.56 17.55; H150 17.47 -3.75 18.33; H151 18.61 -4.17 17.03; H152 17.15 -5.15 17.25"}, {"state": "Hacac", "formula": "C₅H₈O₂", "bonded_neighbours_Å": {"H1": "O8 1.03"}, "bader_charges_e": {"H1": 0.65, "O8": -1.2}}, {"state": "HF", "formula": "HF", "bonded_neighbours_Å": {"H1": "F2 0.92"}, "bader_charges_e": {"H1": 0.72, "F2": -0.72}}, {"state": "the surface without its In atom and 3 F", "formula": "In₄₇O₆₆F₉", "other_starts_relaxed_by_dft_lie_higher_by_eV": [0.38, 0.4, 0.47], "bonded_neighbours_Å": {"O86": "In110 2.06, In61 2.08, In100 2.13", "O85": "In109 2.06, In59 2.08, In101 2.13", "O84": "In108 2.06, In60 2.08, In99 2.13", "F120": "In110 2.12, In101 2.21", "F121": "In109 2.12, In99 2.21", "In110": "O86 2.06, O92 2.15, O89 2.15, O117 2.16, F120 2.12", "In109": "O85 2.06, O91 2.15, O88 2.15, O119 2.16, F121 2.12", "In108": "O84 2.06, O90 2.15, O87 2.15, O118 2.16, F122 2.12"}, "gap_eV": {"r²SCAN+rVV10": 1.71, "HSE06-D3(BJ)": 2.71}, "dipole_e_Å": 0.43, "positions_Å": "O84 16.06 0.93 12.23; O85 14.26 -1.97 12.23; O86 12.65 1.04 12.23; In108 16.14 2.71 13.27; In109 15.75 -2.93 13.27; In110 11.07 0.22 13.27; F120 12.13 -1.15 14.48; F121 16.41 -1.32 14.48"}, {"state": "InF(acac)₂", "formula": "InC₁₀H₁₄O₄F", "bonded_neighbours_Å": {"In1": "F2 1.96, O23 2.12, O3 2.12, O17 2.12, O9 2.12"}, "bader_charges_e": {"In1": 2.06, "F2": -0.75, "O3": -1.23, "O9": -1.23, "O17": -1.23, "O23": -1.23}, "homo_lumo_gap_eV": {"r²SCAN+rVV10": 3.74, "HSE06-D3(BJ)": 4.56}, "positions_Å": "In1 10.08 10.27 10.72; F2 9.06 11.81 11.35; O3 10.42 10.50 8.64; C4 11.40 11.10 8.08; C5 11.25 11.32 6.61; C6 12.57 11.53 8.72; C7 12.87 11.36 10.08; C8 14.18 11.86 10.61; O9 12.12 10.81 10.95; H10 12.12 11.78 6.16; H11 10.37 11.95 6.44; H12 11.04 10.36 6.12; H13 13.31 12.02 8.11; H14 14.70 11.04 11.11; H15 13.99 12.62 11.37; H16 14.82 12.27 9.83; O17 8.63 8.84 10.12; C18 8.14 7.90 10.84; C19 6.96 7.20 10.22; C20 8.60 7.50 12.09; C21 9.70 8.03 12.78; C22 10.09 7.46 14.11; O23 10.44 8.99 12.37; H24 6.59 6.39 10.84; H25 7.25 6.83 9.24; H26 6.16 7.93 10.07; H27 8.08 6.68 12.57; H28 10.02 8.25 14.86; H29 11.14 7.16 14.07; H30 9.47 6.62 14.40"}, {"state": "InF₃", "formula": "InF₃", "bonded_neighbours_Å": {"In1": "F4 1.92, F3 1.92, F2 1.92"}, "bader_charges_e": {"In1": 2.05, "F4": -0.68}}, {"state": "Sn(acac)₂", "formula": "SnC₁₀H₁₄O₄", "bonded_neighbours_Å": {"Sn1": "O8 2.15, O22 2.15, O2 2.26, O16 2.26"}, "bader_charges_e": {"Sn1": 1.45, "O22": -1.25}}, {"state": "SnF(acac)", "formula": "SnC₅H₇O₂F", "bonded_neighbours_Å": {"Sn1": "F2 1.96, O9 2.13, O3 2.13"}, "bader_charges_e": {"Sn1": 1.44, "F2": -0.76, "O9": -1.25}}]}, "run_times": ["r²SCAN+rVV10 relaxation in our DFT code, with the learned potential PET-MAD choosing the steps, 19 runs (122 to 152 atoms): 87 to 675 s each on 16 vCPUs (AMD EPYC, Intel Xeon).", "r²SCAN+rVV10 single point in our DFT code, with a search for lower electronic states, 19 runs (122 to 152 atoms): 194 to 577 s each on 16 vCPUs (AMD EPYC, Intel Xeon).", "search for low forms with the learned potential PET-MAD and D3(BJ), 7 runs (122 to 152 atoms): 2,041 to 3,901 s each on 16 vCPUs (AMD EPYC, Intel Xeon).", "search for low forms with the learned potential PET-MAD and D3(BJ) (126 atoms): 1,986 s on 32 vCPUs (AMD EPYC).", "rev-vdW-DF2 single point in our DFT code, with a search for lower electronic states, 5 runs (122 to 152 atoms): 163 to 716 s each on 16 vCPUs (AMD EPYC, Intel Xeon).", "RPBE single point in our DFT code, with a search for lower electronic states, 5 runs (122 to 152 atoms): 143 to 196 s each on 16 vCPUs (AMD EPYC).", "HSE06-D3(BJ) single point in our DFT code, with a search for lower electronic states, 3 runs (122 to 139 atoms): 30 to 39 s each on one H200.", "ωB97M-V single point in our DFT code, with a search for lower electronic states, 3 runs (122 to 139 atoms): 99 to 117 s each on one H200.", "HSE06-D3(BJ) single point in our DFT code, with a search for lower electronic states (152 atoms): 1,361 s on 32 vCPUs (Intel Xeon).", "ωB97M-V single point in our DFT code, with a search for lower electronic states (152 atoms): 4,047 s on 32 vCPUs (Intel Xeon).", "search for a molecule's low forms with the learned potential OrbMol-v2, 6 runs (2 to 30 atoms): 16 to 932 s each on 8 vCPUs (AMD EPYC).", "r²SCAN+rVV10 relaxation of a molecule in our DFT code, with the learned potential OrbMol-v2 choosing the steps, 6 runs (2 to 30 atoms): 12 to 823 s each on 16 vCPUs (AMD EPYC).", "r²SCAN+rVV10 single point of a molecule in our DFT code, with a search for lower electronic states, 4 runs (2 to 16 atoms): 32 to 53 s each on 8 vCPUs (AMD EPYC).", "rev-vdW-DF2 single point of a molecule in our DFT code, with a search for lower electronic states, 4 runs (2 to 16 atoms): 18 to 34 s each on 8 vCPUs (AMD EPYC).", "RPBE single point of a molecule in our DFT code, with a search for lower electronic states, 4 runs (2 to 16 atoms): 9 to 20 s each on 8 vCPUs (AMD EPYC).", "HSE06-D3(BJ) single point of a molecule in our DFT code, with a search for lower electronic states, 3 runs (15 to 29 atoms): 13 to 19 s each on one H200.", "ωB97M-V single point of a molecule in our DFT code, with a search for lower electronic states, 4 runs (15 to 30 atoms): 21 to 38 s each on one H200.", "HSE06-D3(BJ) single point of a molecule in our DFT code, with a search for lower electronic states, 2 runs (2 to 4 atoms): 19 to 23 s each on 8 vCPUs (AMD EPYC).", "ωB97M-V single point of a molecule in our DFT code, with a search for lower electronic states, 2 runs (2 to 4 atoms): 58 to 66 s each on 8 vCPUs (AMD EPYC).", "HSE06-D3(BJ) single point in our DFT code, with a search for lower electronic states (122 atoms): 34 s on one H100.", "ωB97M-V single point in our DFT code, with a search for lower electronic states (122 atoms): 114 s on one H100.", "r²SCAN+rVV10 single point of a molecule in our DFT code, with a search for lower electronic states, 2 runs (29 to 30 atoms): 47 to 111 s each on 16 vCPUs (AMD EPYC).", "rev-vdW-DF2 single point of a molecule in our DFT code, with a search for lower electronic states, 2 runs (29 to 30 atoms): 32 to 58 s each on 16 vCPUs (AMD EPYC).", "RPBE single point of a molecule in our DFT code, with a search for lower electronic states, 2 runs (29 to 30 atoms): 17 to 34 s each on 16 vCPUs (AMD EPYC).", "HSE06-D3(BJ) single point of a molecule in our DFT code, with a search for lower electronic states (30 atoms): 14 s on one H100."]}